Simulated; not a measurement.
{"formula": "Ag3(AsF6)F6", "space_group": "P-1", "property": "lattice thermal conductivity", "of": {"temperature_K": 300}, "method": {"name": "the phonons' Boltzmann equation with three-phonon, four-phonon and isotope scattering but none by spins, and wave-like tunnelling between branches, on forces from r²SCAN", "program": "The DFT code, phono3py 4.13 and FourPhonon 1.3, with our own scripts for the force constants", "known_error": "In our tests near 300 K, some in PBEsol, crystals that were too anharmonic for this method or had imaginary modes came out at 0.3 to 4 times the measured value."}, "notes": ["The crystal is taken as perfectly ordered, and any mixing of its elements on one kind of site, as in a solid solution, would usually lower the conductivity, and greatly if their masses differ widely.", "The forces are those of the ferrimagnetic state that was calculated, at 0 K. Heat that the spins carry is left out, and so is their scattering of phonons. That scattering would lower the lattice's part, above all where the spins are disordered. In our test at 300 K, MnF₂, MnO and MnTe, and NiO and Fe₂O₃ with a U, came out at 0.7 to 1.4 times their measured conductivities, but Cr₂O₃ at 3.4 times.", "An element's sites are numbered in the order in which the structure lists them.", "Wavevectors q are in the reciprocal axes of the conventional cell.", "The remaining notes are on the crystal's structure and ground state.", "r²SCAN can choose the wrong magnetic order, or give one to a crystal that really has none."], "caution": "Some of these results are doubtful; see the notes after them.", "structure": {"cell": {"a": 5.146, "b": 5.739, "c": 7.791, "alpha": 80.22, "beta": 84.95, "gamma": 86.46}, "sites": [["Ag", "1a", 0, 0, 0], ["Ag", "1b", 0, 0, 0.5], ["Ag", "1e", 0.5, 0.5, 0], ["As", "1h", 0.5, 0.5, 0.5], ["F", "2i", 0.1131, 0.9951, 0.7447], ["F", "2i", 0.169, 0.6541, 0.0746], ["F", "2i", 0.2568, 0.3619, 0.4177], ["F", "2i", 0.3044, 0.5094, 0.6903], ["F", "2i", 0.3517, 0.1951, 0.0625], ["F", "2i", 0.3663, 0.7788, 0.4095]], "relaxed_in": "r²SCAN", "starting_structure": "a calculated one from the Alexandria database"}, "values": {"conductivity_W_per_m_K": null}, "ground_state": {"method": "r²SCAN", "program": "dft", "energy_above_hull_meV_per_atom": 0, "magnetic_order": "ferrimagnetic"}, "notes_on_the_results": {"notes": ["The conductivity isn't settled, since at 300 K the calculated widths of its phonons are on average 11.3% of their frequencies, and we trust this perturbation theory only up to 8%. Without four-phonon scattering, whose calculated rates are unsure once they are so high, the mean width would be 4.8%. The fitted force constants give no imaginary phonon.", "The solution itself came to 1.06 W/(m K), as a mean over directions. That and the figures below may be far off, and count as no values. In our tests, crystals that were too anharmonic mostly came out at 0.4 to 0.9 times their measured conductivities, but CuI at 4 times. The force constants were fitted to the forces in 138 randomly displaced supercells, without the long-range forces of Born charges, for which the crystal's gap in r²SCAN is too narrow.", "By direction, the solution came to 0.83 W/(m K) along a, 1.03 along b and 1.38 along c, and its principal values are 0.72, 1.04 and 1.43. The lowest lies 36° from a.", "The heat capacity is 2.44 MJ/(m³ K). In displacements as large as classical thermal motion's, the cubic forces are 18% of the harmonic ones. The strongest bonds set that figure, which says little of a loosely held atom. Over all the modes, most of which carry little heat, the phonons' widths are on average 11.3% of their frequencies, and would be 4.8% without four-phonon scattering. Four-phonon collisions make 35% of the scattering of those that carry the heat.", "Half of the heat is carried by phonons below 48 cm⁻¹, and nine tenths below 455, in a spectrum that reaches 716 and whose widest gap runs from 665 to 715. Half is carried by free paths of over 1.4 nm, in modes that hold 4.0% of the heat capacity. Half is carried by phonons that are faster than 1.9 km/s, and half by those that live longer than 0.85 ps. These medians follow whichever modes still carry the heat, so more scattering can raise them.", "By frequency, in steps of 50 cm⁻¹ from zero, the shares of the heat are 52, 10, 5, 4, 3, 4, 2, 1, 6 and 10%, with 2% above 500. By branch, counted from the lowest at each wavevector, the first 6 carry 24, 14, 12, 3, 1 and 1%, and the other 42 together 45%.", "These are the 8 modes with the largest shares of the heat on this mesh of 405 wavevectors, each with its number of equivalent wavevectors, its frequency, speed and lifetime, and their joint share: branch 1 at q = (1/9, 1/9, 0), ×2, 6 cm⁻¹, 3.5 km/s, 11 ps, 3.0%; branch 1 at q = (1/9, 0, 0), ×2, 7 cm⁻¹, 2.5 km/s, 14 ps, 2.2%; branch 2 at q = (0, 0, 1/5), ×2, 10 cm⁻¹, 1.8 km/s, 15 ps, 1.4%; branch 3 at q = (1/9, 0, 0), ×2, 18 cm⁻¹, 2.9 km/s, 6.5 ps, 1.4%; branch 3 at q = (0, 1/9, 0), ×2, 21 cm⁻¹, 3.4 km/s, 4.7 ps, 1.2%; branch 1 at q = (0, 1/9, 0), ×2, 8 cm⁻¹, 1.5 km/s, 25 ps, 1.2%; branch 1 at q = (1/9, 0, 1/5), ×2, 11 cm⁻¹, 2.5 km/s, 6.8 ps, 1.1%; branch 1 at q = (0, 0, 1/5), ×2, 7 cm⁻¹, 1.8 km/s, 9.8 ps, 1.0%. The modes nearest Γ also stand for the longer waves that the mesh misses, so their shares, and those of the lowest frequencies, depend on the mesh. The four-phonon rates are sampled at random, so the lifetime and share of a mode that is scattered mostly that way can be far off.", "It would be 54% higher without four-phonon scattering, the same with one isotope of each element, and 3% lower by relaxation times, which treat every collision as resisting the flow. Tunnelling between modes gives 40% of it, or 0.42 W/(m K), which is left out of the shares of the heat above. Our own correction for the longest sound waves, which phono3py's mesh samples poorly, gives 5% of the conductivity. In grains of 100 nm, whose walls scatter every phonon, it is 1.03 W/(m K), or 97% as much. That includes 0.42 W/(m K) of tunnelling, which was calculated again with the walls' scattering added to the modes' widths. Of the heat in those grains, tunnelling aside, half is carried below 53 cm⁻¹ and nine tenths below 455, and the lowest three branches carry 47%. With tunnelling, the conductivity within such a grain is 0.80 W/(m K) along a, 0.99 along b and 1.33 along c. Tunnelling isn't calculated again for the mean values without four-phonon scattering and with one isotope of each element, but is held at 0.42 W/(m K).", "By the fitted force constants, the lowest optical mode at Γ is 46 cm⁻¹, with 48% of its kinetic energy on Ag (21% on Ag3 and 14% on Ag2), 36% on F and 15% on As; and the lowest mode of the waves that double the cell, at q = (0, 0, 1/2), is 22 cm⁻¹, with 68% of its kinetic energy on Ag (34% on Ag3 and 34% on Ag1) and 32% on F (12% on F5 and 11% on F2). Under 40 cm⁻¹ the fit can be off by tens of cm⁻¹, and can hide a weak instability. A mode can be low because its atoms are heavy, so these shares needn't show which atom is held most loosely.", "At 300 K its phonons are strongly damped. Heat then also shifts their frequencies, which is left out, and can change the value by a third or more.", "A separate calculation of its harmonic spectrum, by frozen waves, found no imaginary mode at its own wavevectors.", "The remaining notes are on the crystal's structure and ground state.", "Its opposed Ag moments are equal, as in an antiferromagnet, and it counts as ferrimagnetic only because no symmetry relates their sites.", "Without a U, the gap in r²SCAN of a compound with moments on an open d shell can be several times too narrow."]}, "run_times": {"this_property": ["Drawing of randomly displaced supercells: 2 s on 4 vCPUs (AMD EPYC).", "r²SCAN single point, 146 runs (spin-polarised): from 32 s (48 atoms, 24 k-points) to 3.5 min (80 atoms, 48 k-points) on 16 vCPUs, summing to 2.9 h.", "phono3py and FourPhonon, phonon Boltzmann transport with three-phonon scattering and randomly sampled four-phonon processes, after a fit of force constants to given forces (16 atoms, 405 three-phonon q-points): 10 min on 16 vCPUs (AMD EPYC).", "Together these used 50 vCPU-hours."]}}